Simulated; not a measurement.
{"formula": "Rb2Pb2O3", "space_group": "I2_13", "property": "orbital make-up of the electronic states", "method": {"name": "r²SCAN, with Löwdin's projections of the states", "program": "our DFT code", "known_error": "In our tests on 61 crystals, our DFT code and VASP agreed within 0.05 eV on a centre and 1 point on a share nine times in ten, but another choice of orbitals often changes a share by 10 to 60% of itself, and typically moves a centre by 0.1 eV, or by 0.3 for an early metal's d and 0.7 for a metal's p."}, "notes": ["Our DFT code projects the states on free atoms' orbitals, made orthogonal by Löwdin's method, and our own script averages over energy, so counts and shares are approximate.", "A shell's centre is the mean energy of the middle 80% of its filled states, over all its element's atoms, and its marks are the means around their 10% and 90% points. Its count includes its share of the bonds, so a formally empty shell has one too.", "What a shell has below the lowest energy that is counted, as in the 2s bands of N, O and F, is left out, so its count can be short.", "Energies are from the valence-band top, and states are counted down to −12 eV, or −17 for Rb 4p and Pb 6s. A shell may have gaps between its marks, so its centre is a mean and needn't be a level. Weight in a distant band can pull a mark far out, and the centre too.", "The shares of the highest filled and the lowest empty state are means over any states that are degenerate with them. Those within 0.3 eV can differ, since a flatter band nearby can outweigh that state.", "The rest of the states lies in shells that aren't named, such as most elements' outer s, or in no orbital, as between the atoms. Most metals' empty p shells aren't projected on, so their neighbours' counts and shares take in part of that weight.", "These states are calculated without spin–orbit coupling, which would split Pb 6p and Rb 4p.", "The remaining notes are on the crystal's structure and ground state.", "The gap in r²SCAN is typically 20 to 30% too narrow, by our tests.", "With spin–orbit coupling a gap in r²SCAN is usually too narrow, so it needn't be nearer the real one than the gap without."], "caution": "The crystal's structure or ground state is in some doubt; see the notes after the results.", "structure": {"cell": {"a": 8.766}, "sites": [["Rb", "8a", 0.0157, 0.0157, 0.0157], ["Pb", "8a", 0.2475, 0.2475, 0.2475], ["O", "12b", 0.2724, 0, 0.25]], "relaxed_in": "r²SCAN", "starting_structure": "a calculated one from the Materials Project"}, "values": {"filled_shells": {"Rb 4p": {"electrons_per_atom": 5.9, "centre_eV": -10.64, "lower_mark_eV": -10.8, "upper_mark_eV": -10.5}, "Pb 6s": {"electrons_per_atom": 1.6, "centre_eV": -6.68, "lower_mark_eV": -8.7, "upper_mark_eV": -1.7}, "Pb 6p": {"electrons_per_atom": 1.3, "centre_eV": -2.67, "lower_mark_eV": -5.4, "upper_mark_eV": -1.0}, "O 2p": {"electrons_per_atom": 5.1, "centre_eV": -2.12, "lower_mark_eV": -4.8, "upper_mark_eV": -1.2}}, "shares_within_0.3_eV_of_the_valence_band_top_percent": {"O 2p": 51, "Pb 6p": 27, "Pb 6s": 20, "the rest": 2}, "shares_within_0.3_eV_of_the_conduction_band_bottom_percent": {"Pb 6p": 69, "O 2p": 6, "Pb 6s": 2, "the rest": 23}, "shares_of_the_highest_filled_state_percent": {"O 2p": 51, "Pb 6p": 25, "Pb 6s": 22, "the rest": 2}, "shares_of_the_lowest_empty_state_percent": {"Pb 6p": 75, "O 2p": 3, "Pb 6s": 1, "the rest": 22}}, "ground_state": {"method": "r²SCAN", "program": "our DFT code", "energy_above_hull_meV_per_atom": 0, "magnetic_order": "none"}, "notes_on_the_results": {"notes": ["The highest energy at which Rb 4p holds most of the states is −10.50 eV, and the next band begins 1.65 eV above that.", "The remaining notes are on the crystal's structure and ground state.", "Learned potentials relaxed some other structures of this formula and put them higher, and DFT didn't calculate them, so one may still be lower."]}, "run_times": {"this_property": ["Our DFT code, r²SCAN single point with density of states (14 atoms, 4×4×4 k-mesh, 9×9×9 k-mesh for the density of states): 18 s on 16 vCPUs (AMD EPYC)."]}}